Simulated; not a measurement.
{"formula": "ZrGeO4", "space_group": "I4_1/a", "property": "the elastic constants, and the bulk, shear and Young's moduli", "method": {"name": "small strains, starting from the crystal as relaxed in r²SCAN", "program": "VASP 6.6.1", "run_in": "r²SCAN", "as_run": ["VASP strained the relaxed crystal, in r²SCAN."], "in_general": "The cell is strained slightly along each independent direction, its atoms are relaxed, and the elastic constants are read from the stresses, in the ground state's own method and magnetic order. The moduli are Hill's means for a dense polycrystal at 0 K. They say how a perfect crystal gives at first, and nothing of when it yields or breaks. Our DFT code, VASP or ABINIT gives the forces and stresses, and our own scripts fit the constants to them. Outside our DFT code they also relax the atoms, and they correct VASP's stress for its cutoff."}, "notes": ["VASP strained the relaxed crystal, in r²SCAN."], "structure": {"origin_choice": 2, "cell": {"a": 4.878, "c": 10.6}, "sites": [["Zr", "4a", 0, 0.25, 0.125], ["Ge", "4b", 0, 0.25, 0.625], ["O", "16f", 0.1727, 0.0168, 0.2932]], "relaxed_in": "r²SCAN", "starting_structure": "a measured one from the Crystallography Open Database"}, "values": {"bulk_modulus_in_GPa": 226, "shear_modulus_in_GPa": 96, "Young's_modulus_in_GPa": 252}, "notes_on_the_results": {"notes": ["Elastic constants in GPa (atoms relaxed under strains of about 1%, x along a and y in the plane of a and b): C₁₁ = 420, C₁₂ = 180, C₁₃ = 138, C₃₃ = 318, C₄₄ = 76.9, C₆₆ = 106, C₁₆ = 23.6.", "A polycrystal, by Hill's mean: bulk modulus 226 GPa, shear modulus 96.0 GPa, Young's modulus 252 GPa, Poisson's ratio 0.31."]}, "run_times": {"this_calculation": ["The learned potential PET-OMat, finite-difference Hessian to precondition DFT's relaxation, 5 runs (12 atoms): 10 to 14 s each on 4 vCPUs (AMD EPYC), summing to 61 s.", "VASP, r²SCAN relaxation in a fixed cell for the elastic constants, 5 runs (12 atoms, 144 k-points): from 2.2 min (2 steps) to 8.1 min (4 steps) on 16 vCPUs, summing to 24 min.", "Together these used 6.4 vCPU-hours."]}}